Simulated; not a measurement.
{"material": "amorphous SiO₂/largely crystalline HfO₂ with an oxide layer of 75% Ca and 25% Mg", "family": "dipole layers between amorphous silica and largely crystalline hafnia", "design": {"dopant": "Ca", "codopant": "Mg", "share": 25}, "added_cations_1e14_per_cm2": {"Ca": 5.44, "Mg": 1.81}, "method": "Learned potentials made this structure. NEP89 quenched the two films, and PET-MAD relaxed them, and then, with every mass set to 25 u, melted the middle of the stack at 5000 K, held it at 3200 K for 4.5 ps, cooled it to 1400 K in 9 ps and then to 100 K, and relaxed it. r²SCAN at 500 eV (PAW, Γ point, dipole correction) then relaxed it for up to 12 steps, towards 0.12 eV/Å. Atoms tagged 0 stayed where the potentials put them, and those tagged 2 moved as one body. The undoped stacks' and crystalline oxides' values were calculated beforehand in the DFT code, with the same PAW files. A threshold shift is the vacuum step of a blank, which is the same stack with a layer of HfO₂, less this stack's.", "check_against_measurements": "This method missed its check: for six elements, differences between mean shifts were 0.32 V off, where 0.25 was allowed and predicting no change gives 0.44. That supports a large change's direction, and not its size. The other quantities are unchecked. No measured shift was compared for Ca.", "limits": "There is no silicon channel, gate metal or fixed charge, and the layer was put at the interface by hand. The potentials have no explicit long-range electrostatics. PET-MAD's energies favour large dipoles more than r²SCAN's do, so it probably exaggerates differences between layers. The slab's free faces can set its gap. The melt's height is fixed by an assumed volume for each oxide, which the added thickness mostly repeats.", "note": "This is one small glass. Its step scatters from glass to glass by 0.6 to 1.2 V, depending on the layer, so only the mean of many is a prediction. A state's shares are as the DFT code divides it among the atoms, and another division would give other shares.", "zero_of_the_shifts": "The blank only adds HfO₂ to HfO₂, which should shift nothing, yet its vacuum step lies 0.26 ± 0.05 V from that of the stack with no layer, for an unknown cause. So the zero of these shifts is unsure by about that much, and those from the blank were mostly more negative than the measured ones.", "threshold_shift_of_all_cells_V": {"mean": -0.756, "standard_error": 0.079, "cells": 127, "mean_from_the_stack_with_no_layer": -0.495}, "r2SCAN": {"vacuum_step_hafnia_less_silica_eV": -1.332, "slab_gap_eV": 4.168, "highest_filled_state_shares": {"Si": 0.0, "O": 0.95, "Hf": 0.04, "Ca": 0.01, "Mg": 0.0}, "lowest_empty_state_shares": {"Si": 0.0, "O": 0.39, "Hf": 0.61, "Ca": 0.0, "Mg": 0.0}, "threshold_shift_V": -0.273, "largest_force_left_eV_per_angstrom": 0.05, "dopants": {"Ca": {"effective_coordination_number": 5.04, "oxygen_bond_angstrom": 2.366, "share_of_its_oxygens_on_Si": 0.81, "share_of_its_oxygens_on_Hf": 0.29}, "Mg": {"effective_coordination_number": 5.07, "oxygen_bond_angstrom": 2.054, "share_of_its_oxygens_on_Si": 0.18, "share_of_its_oxygens_on_Hf": 0.91}}, "Si_O_Si_bridges": 41, "oxygens_on_one_Si": 14, "O_O_bonds": 0}, "structure_from_the_learned_potentials": {"cell_angstrom": [10.5, 10.5, 29.0], "elements": "Si Si O O Si O O Si O Si Si Si O O O O Si Si O O O O Si O O O O O Si O Si O O O O O Si O Si O Si O O O O O O O O O Si O Si Si Si Si O Si O O O O O Si Si O O O O O O Si O Hf O Hf O O O O O O O O O Hf O Hf Hf O O O O O O Hf Hf O Hf Hf O O O O O O Hf Hf O Hf Hf Hf O O Hf O Hf O O Hf O Hf O O Hf Hf O Hf O O O O O O Hf O O O O Hf O Hf O O Ca Ca O Ca Ca O O O O O O O Ca Mg Ca Mg", "tags": "0110000100011010001011010101101001010110101110000001011100011110110101012221211111212112122112121111211222211121222122222222121122211122112211111111111111111111", "positions_angstrom": [[4.136, 7.156, 6.599], [4.726, 9.146, 11.614], [4.044, 2.364, 10.948], [8.192, 3.64, 8.917], [0.783, 10.255, 6.251], [3.46, 0.611, 9.283], [5.888, 6.121, 8.817], [0.798, 7.344, 11.776], [10.328, 5.417, 8.196], [1.398, 2.364, 6.744], [1.23, 7.497, 6.17], [2.471, 4.026, 15.304], [8.164, 5.311, 10.861], [1.045, 3.868, 6.32], [3.556, 4.875, 11.294], [9.166, 0.664, 9.116], [3.33, 0.616, 7.675], [4.938, 7.411, 9.214], [2.976, 5.565, 15.332], [4.761, 0.127, 7.136], [2.178, 1.045, 16.498], [1.906, 7.728, 16.745], [5.347, 4.935, 7.795], [1.342, 0.414, 13.299], [4.253, 4.158, 8.704], [9.859, 6.642, 12.066], [7.31, 9.97, 7.352], [1.218, 6.706, 10.279], [8.629, 6.855, 10.969], [4.71, 5.647, 6.48], [7.563, 3.916, 10.395], [0.608, 2.029, 8.125], [0.932, 1.259, 5.615], [1.0, 0.533, 10.435], [3.703, 7.352, 8.158], [5.984, 3.989, 10.528], [5.804, 9.42, 7.42], [3.35, 10.086, 11.626], [3.201, 6.932, 16.232], [8.168, 1.87, 6.97], [0.038, 1.471, 9.522], [9.794, 10.191, 6.847], [5.311, 8.691, 12.995], [5.557, 10.492, 10.993], [0.464, 8.924, 11.781], [0.265, 6.257, 5.726], [1.03, 7.616, 7.799], [5.348, 8.243, 6.352], [2.071, 10.156, 7.269], [5.714, 8.797, 8.924], [7.937, 3.423, 7.344], [10.332, 2.74, 10.551], [8.584, 0.428, 7.594], [0.608, 0.014, 11.956], [4.384, 3.89, 10.367], [9.419, 2.378, 11.902], [6.418, 3.913, 7.167], [10.377, 4.962, 6.633], [2.784, 7.264, 5.742], [4.471, 7.73, 10.762], [9.428, 5.349, 17.753], [9.988, 3.203, 13.107], [4.353, 0.489, 15.302], [0.256, 6.779, 8.964], [4.084, 0.784, 10.73], [7.913, 2.686, 11.416], [2.973, 2.084, 7.046], [9.353, 7.348, 9.554], [0.846, 8.879, 5.4], [9.545, 0.719, 12.101], [8.918, 4.305, 6.389], [3.725, 1.557, 16.29], [3.706, 0.322, 23.536], [10.326, 7.32, 22.073], [6.192, 2.071, 21.773], [8.584, 1.933, 19.456], [6.19, 5.57, 21.78], [4.904, 7.291, 19.91], [7.172, 1.834, 17.924], [7.534, 7.444, 19.578], [7.035, 4.012, 16.124], [3.876, 7.876, 15.113], [0.941, 9.068, 21.78], [7.593, 9.166, 17.638], [0.939, 5.571, 21.786], [0.478, 3.877, 18.105], [9.976, 3.884, 19.937], [2.413, 2.071, 23.165], [6.122, 7.546, 18.096], [8.955, 3.819, 23.541], [8.916, 2.076, 21.577], [9.882, 2.057, 17.819], [10.151, 0.391, 19.872], [3.668, 2.077, 21.581], [2.379, 0.062, 19.042], [10.326, 3.82, 22.07], [3.492, 1.923, 19.471], [4.47, 3.843, 19.502], [8.978, 9.063, 16.064], [0.676, 0.473, 17.916], [6.191, 9.069, 21.777], [10.251, 9.069, 18.032], [6.852, 5.564, 18.129], [3.667, 9.068, 21.584], [3.704, 3.82, 23.539], [8.913, 5.569, 21.584], [2.412, 5.569, 23.169], [3.622, 9.089, 19.491], [4.598, 1.726, 17.724], [8.816, 9.068, 19.482], [2.412, 9.069, 23.168], [6.202, 3.51, 17.879], [8.955, 0.323, 23.531], [8.953, 7.32, 23.543], [7.661, 9.068, 23.165], [2.367, 7.564, 19.594], [10.329, 0.32, 22.064], [6.514, 3.819, 23.59], [3.663, 5.569, 21.583], [7.663, 2.071, 23.161], [3.703, 7.319, 23.538], [5.079, 0.321, 22.066], [6.516, 0.322, 23.591], [1.263, 3.818, 23.597], [3.435, 5.83, 19.404], [7.661, 5.569, 23.168], [9.277, 7.169, 15.642], [8.486, 5.559, 19.56], [1.266, 0.321, 23.591], [1.263, 7.322, 23.6], [6.513, 7.321, 23.593], [1.1, 3.793, 16.168], [7.611, 0.19, 19.806], [4.794, 0.349, 20.004], [5.075, 3.82, 22.065], [8.915, 9.066, 21.582], [1.771, 2.515, 18.821], [4.924, 9.182, 17.927], [0.941, 2.072, 21.777], [5.076, 7.318, 22.067], [4.175, 6.457, 17.534], [7.975, 5.754, 16.302], [10.0, 7.196, 19.937], [1.738, 5.35, 18.536], [2.236, 9.621, 15.028], [7.602, 9.789, 12.398], [7.544, 7.896, 11.4], [0.438, 1.964, 14.737], [5.689, 9.197, 15.185], [1.883, 6.812, 12.786], [7.846, 9.693, 14.62], [3.718, 3.164, 15.946], [7.434, 3.698, 19.575], [2.161, 3.492, 13.849], [10.491, 10.415, 15.946], [6.603, 7.178, 16.16], [4.015, 6.51, 13.053], [6.168, 0.22, 18.42], [1.356, 4.441, 12.088], [0.814, 7.297, 18.366]]}, "structure_after_r2SCAN": {"cell_angstrom": [10.5, 10.5, 29.0], "elements": "Si Si O O Si O O Si O Si Si Si O O O O Si Si O O O O Si O O O O O Si O Si O O O O O Si O Si O Si O O O O O O O O O Si O Si Si Si Si O Si O O O O O Si Si O O O O O O Si O Hf O Hf O O O O O O O O O Hf O Hf Hf O O O O O O Hf Hf O Hf Hf O O O O O O Hf Hf O Hf Hf Hf O O Hf O Hf O O Hf O Hf O O Hf Hf O Hf O O O O O O Hf O O O O Hf O Hf O O Ca Ca O Ca Ca O O O O O O O Ca Mg Ca Mg", "tags": "0110000100011010001011010101101001010110101110000001011100011110110101012221211111212112122112121111211222211121222122222222121122211122112211111111111111111111", "positions_angstrom": [[4.136, 7.156, 6.599], [4.81, 9.189, 11.58], [4.002, 2.379, 10.946], [8.192, 3.64, 8.917], [0.783, 10.255, 6.251], [3.46, 0.611, 9.283], [5.888, 6.121, 8.817], [0.855, 7.336, 11.757], [10.328, 5.417, 8.196], [1.398, 2.364, 6.744], [1.23, 7.497, 6.17], [2.675, 4.011, 15.185], [8.127, 5.312, 10.888], [1.045, 3.868, 6.32], [3.626, 4.918, 11.267], [9.166, 0.664, 9.116], [3.33, 0.616, 7.675], [4.938, 7.411, 9.214], [3.172, 5.554, 15.223], [4.761, 0.127, 7.136], [2.383, 1.058, 16.385], [2.119, 7.72, 16.658], [5.347, 4.935, 7.795], [1.428, 0.409, 13.227], [4.253, 4.158, 8.704], [9.952, 6.552, 12.039], [7.31, 9.97, 7.352], [1.258, 6.719, 10.25], [8.68, 6.83, 11.003], [4.71, 5.647, 6.48], [7.587, 3.902, 10.402], [0.608, 2.029, 8.125], [0.932, 1.259, 5.615], [1.012, 0.481, 10.39], [3.703, 7.352, 8.158], [6.005, 3.895, 10.496], [5.804, 9.42, 7.42], [3.416, 10.092, 11.628], [3.401, 6.912, 16.137], [8.168, 1.87, 6.97], [0.05, 1.45, 9.512], [9.794, 10.191, 6.847], [5.46, 8.78, 12.946], [5.599, 10.546, 10.919], [0.452, 8.899, 11.785], [0.265, 6.257, 5.726], [1.03, 7.616, 7.799], [5.348, 8.243, 6.352], [2.071, 10.156, 7.269], [5.714, 8.797, 8.924], [7.937, 3.423, 7.344], [10.384, 2.724, 10.537], [8.584, 0.428, 7.594], [0.646, -0.009, 11.922], [4.405, 3.884, 10.356], [9.492, 2.384, 11.901], [6.418, 3.913, 7.167], [10.377, 4.962, 6.633], [2.784, 7.264, 5.742], [4.521, 7.749, 10.772], [9.629, 5.306, 17.635], [10.099, 3.197, 13.094], [4.554, 0.472, 15.203], [0.256, 6.779, 8.964], [4.105, 0.801, 10.715], [7.982, 2.699, 11.44], [2.973, 2.084, 7.046], [9.363, 7.33, 9.574], [0.846, 8.879, 5.4], [9.604, 0.725, 12.084], [8.918, 4.305, 6.389], [3.931, 1.555, 16.174], [3.918, 0.315, 23.42], [10.538, 7.313, 21.956], [6.404, 2.064, 21.656], [8.796, 1.934, 19.338], [6.402, 5.562, 21.663], [5.118, 7.285, 19.789], [7.377, 1.83, 17.81], [7.748, 7.435, 19.479], [7.206, 4.01, 16.013], [4.066, 7.859, 15.017], [1.153, 9.061, 21.664], [7.802, 9.146, 17.54], [1.151, 5.564, 21.67], [0.69, 3.872, 17.998], [10.186, 3.87, 19.824], [2.625, 2.064, 23.048], [6.338, 7.531, 17.996], [9.167, 3.812, 23.425], [9.128, 2.068, 21.461], [10.089, 2.053, 17.692], [10.369, 0.39, 19.756], [3.88, 2.07, 21.464], [2.604, 0.045, 18.911], [10.538, 3.813, 21.953], [3.698, 1.912, 19.36], [4.682, 3.833, 19.384], [9.195, 9.053, 15.972], [0.891, 0.471, 17.82], [6.403, 9.062, 21.661], [10.465, 9.064, 17.936], [7.07, 5.558, 18.026], [3.879, 9.061, 21.468], [3.916, 3.813, 23.423], [9.125, 5.562, 21.468], [2.624, 5.562, 23.053], [3.838, 9.079, 19.374], [4.789, 1.732, 17.609], [9.022, 9.061, 19.372], [2.624, 9.062, 23.051], [6.406, 3.503, 17.774], [9.167, 0.316, 23.415], [9.165, 7.313, 23.426], [7.873, 9.061, 23.049], [2.587, 7.554, 19.497], [10.541, 0.313, 21.948], [6.726, 3.812, 23.474], [3.876, 5.562, 21.466], [7.875, 2.064, 23.045], [3.915, 7.312, 23.421], [5.291, 0.314, 21.95], [6.728, 0.315, 23.474], [1.476, 3.811, 23.48], [3.648, 5.819, 19.296], [7.873, 5.562, 23.051], [9.478, 7.163, 15.571], [8.701, 5.548, 19.445], [1.478, 0.314, 23.474], [1.475, 7.315, 23.484], [6.725, 7.314, 23.477], [1.324, 3.78, 16.073], [7.828, 0.189, 19.699], [5.008, 0.336, 19.882], [5.287, 3.813, 21.949], [9.127, 9.059, 21.466], [1.971, 2.492, 18.723], [5.132, 9.165, 17.796], [1.153, 2.065, 21.661], [5.288, 7.311, 21.95], [4.38, 6.427, 17.422], [8.162, 5.742, 16.189], [10.215, 7.181, 19.818], [1.948, 5.332, 18.454], [2.433, 9.619, 14.93], [7.664, 9.833, 12.378], [7.642, 7.895, 11.474], [0.6, 1.948, 14.697], [5.881, 9.175, 15.153], [1.972, 6.844, 12.756], [8.026, 9.693, 14.567], [3.934, 3.151, 15.797], [7.638, 3.687, 19.465], [2.331, 3.486, 13.736], [10.72, 10.396, 15.848], [6.783, 7.155, 16.051], [4.123, 6.521, 13.004], [6.385, 0.213, 18.317], [1.429, 4.467, 12.052], [1.034, 7.29, 18.276]]}, "run_times": ["melt and quench of 2 cells with the learned potential PET-MAD, 64 runs (160 atoms): 1,933 to 5,438 s each on 4 vCPUs (AMD EPYC, Intel Xeon).", "r²SCAN relaxation, 127 runs (160 atoms): 93 to 488 s each on 16 vCPUs (AMD EPYC, Intel Xeon).", "HSE06 single point, 4 runs (160 atoms): 426 to 916 s each on 16 vCPUs (AMD EPYC, Intel Xeon)."]}